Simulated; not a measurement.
{"formula": "OsAl2", "space_group": "I4/mmm", "property": "Seebeck coefficient against doping and temperature", "of": {"carriers": "holes"}, "method": {"name": "Boltzmann equation at a constant relaxation time, on HSE06's bands with spin–orbit coupling, as our own script fitted them to its levels and r²SCAN's", "program": "Our DFT code and BoltzTraP2 26.3.1", "known_error": "In our tests on 16 doped crystals with gaps under 1 eV in r²SCAN, it missed 66 measured coefficients by 20 μV/K in the median, and nine in ten by under 70."}, "notes": ["BoltzTraP2 interpolated the bands from 490 k-points that symmetry leaves distinct, and misses further points near the edges by about 1 meV.", "In an intermetallic compound of a transition metal, HSE06 can make the gap far too wide.", "Each mass is that of one parabolic band with as many holes and the same conductivity or Seebeck coefficient. Those are of the holes alone, and count the undoped crystal's own among them.", "The values without an axis are for grains of all orientations side by side.", "While one sign of carrier conducts, the coefficient depends on how the relaxation time changes with energy, and not on its length. The second set of values has scattering in proportion to the density of states, which in doped crystals missed measurements by more, nearly always falling short, and sometimes had the wrong sign.", "Doping only moves the Fermi level in the static crystal's bands, which is crude at 10²¹ per cm³. Phonon drag and polarons are left out, and whether the crystal can be so doped or so heated isn't calculated.", "The remaining notes are on the crystal's structure and ground state.", "In an intermetallic compound, boride, carbide or silicide of a transition metal, the gap in r²SCAN can be too wide as well as too narrow."], "caution": "Some of these results are doubtful; see the notes after them.", "values": {"net_doping_per_cm3": [1e+18, 1e+19, 1e+20, 1e+21], "seebeck_coefficient_microvolt_per_K": {"300 K": [443, 249, 90, 43], "600 K": [538, 342, 163, 79], "900 K": [579, 411, 227, 110]}, "seebeck_coefficient_with_scattering_by_density_of_states_microvolt_per_K": {"300 K": [391, 202, 58, 2], "600 K": [480, 284, 107, 2], "900 K": [523, 334, 146, 15]}, "seebeck_coefficient_by_axis_microvolt_per_K": {"a": {"300 K": [443, 250, 91, 47], "600 K": [540, 344, 166, 84], "900 K": [578, 416, 234, 117]}, "c": {"300 K": [442, 249, 90, 39], "600 K": [537, 340, 161, 74], "900 K": [580, 406, 222, 104]}}, "conductivity_over_relaxation_time_1e18_per_ohm_m_s": {"300 K": [0.11, 1.1, 11, 85], "600 K": [0.11, 1.1, 10, 82], "900 K": [0.11, 1.0, 9.6, 78]}, "conductivity_over_relaxation_time_by_axis_1e18_per_ohm_m_s": {"a": {"300 K": [0.078, 0.77, 7.4, 64], "600 K": [0.074, 0.73, 7.1, 62], "900 K": [0.074, 0.69, 6.8, 59]}, "c": {"300 K": [0.19, 1.9, 18, 130], "600 K": [0.18, 1.7, 17, 120], "900 K": [0.17, 1.6, 15, 120]}}, "undoped_seebeck_coefficient_microvolt_per_K": {"600 K": 421, "900 K": 286}, "undoped_seebeck_coefficient_with_scattering_by_density_of_states_microvolt_per_K": {"600 K": 818, "900 K": 565}, "undoped_seebeck_coefficient_by_axis_microvolt_per_K": {"a": {"600 K": 299, "900 K": 217}, "c": {"600 K": 541, "900 K": 353}}, "undoped_conductivity_over_relaxation_time_1e18_per_ohm_m_s": {"600 K": 0.0005, "900 K": 0.029}, "undoped_conductivity_over_relaxation_time_by_axis_1e18_per_ohm_m_s": {"a": {"600 K": 0.00037, "900 K": 0.022}, "c": {"600 K": 0.00076, "900 K": 0.045}}, "undoped_carriers_of_each_sign_per_cm3": {"600 K": 3400000000000000.0, "900 K": 2.1e+17}, "fermi_level_below_the_valence_band_top_eV": {"300 K": [-0.07, 0.0, 0.11, 0.39], "600 K": [-0.19, -0.07, 0.08, 0.37], "900 K": [-0.34, -0.16, 0.04, 0.34]}, "conductivity_mass_in_electron_masses": {"300 K": [0.25, 0.25, 0.26, 0.33], "600 K": [0.26, 0.26, 0.27, 0.34], "900 K": [0.28, 0.28, 0.29, 0.36]}, "seebeck_mass_in_electron_masses": {"300 K": [0.67, 0.68, 0.69, 1.4], "600 K": [0.71, 0.71, 0.75, 1.4], "900 K": [0.81, 0.82, 0.87, 1.4]}, "highest_power_factor_over_relaxation_time_1e10_W_per_m_K2_s": {"300 K": 16, "600 K": 52, "900 K": 95}, "doping_at_that_power_factor_per_cm3": {"300 K": 1e+21, "600 K": 1e+21, "900 K": 1e+21}, "seebeck_coefficient_at_that_power_factor_microvolt_per_K": {"300 K": 43, "600 K": 79, "900 K": 110}, "with_a_coefficient_of_at_least_100_microvolt_per_K": {"highest_power_factor_over_relaxation_time_1e10_W_per_m_K2_s": {"300 K": 9.4, "600 K": 36}, "doping_at_that_power_factor_per_cm3": {"300 K": 5e+19, "600 K": 4e+20}, "seebeck_coefficient_at_that_power_factor_microvolt_per_K": {"300 K": 130, "600 K": 100}}, "gap_of_these_bands_eV": 1.05}, "structure": {"cell": {"a": 3.157, "c": 8.31}, "sites": [["Os", "2a", 0, 0, 0], ["Al", "4e", 0, 0, 0.3387]], "relaxed_in": "r²SCAN", "starting_structure": "a calculated one from the Materials Project"}, "ground_state": {"method": "r²SCAN", "program": "our DFT code", "energy_above_hull_meV_per_atom": 0, "magnetic_order": "none"}, "notes_on_the_results": {"notes": ["The bands are r²SCAN's, corrected by a fit to HSE06's own levels at 78 k-points. Near the edges the fit misses a point that is left out of it by about 1 meV, on average.", "The bands have a gap of 1.05 eV, against a gap of 0.52 eV in r²SCAN with spin–orbit coupling.", "Within 0.3 eV of their top, the valence bands have maxima at a point near k = (0.22, 0.22, 0) (4 valleys) and at a point near k = (0.5, 0.34, 0.49) (8 valleys, 0.30 eV lower). Here k is in the reciprocal axes of the conventional cell. Valleys with a barrier of under 15 meV between them count as one.", "The undoped crystal's own electrons and holes change the coefficient by 10 μV/K or more up to 10¹⁸ per cm³ at 900 K, and the second set's often at heavier doping and lower temperature too. Those values hang on the gap, and on giving electrons and holes the same relaxation time.", "The undoped values hang on the gap, and the coefficient above all on the assumption that electrons and holes have the same relaxation time. At 600 K they hold only for a perfect crystal, since a real one's defects can outnumber so few carriers. At 600 K the coefficient can be tens of μV/K off, since the sums count no state over 18 kT from the Fermi level. At 300 K the gap is too wide for the sums to give them.", "The highest power factor is sought among the dopings of 10¹⁷ to 10²¹ per cm³ that give the coefficient the carriers' own sign, and leave the Fermi level within 0.5 eV of the gap. At 300, 600 and 900 K it is still rising at one of those limits. At 300 and 600 K its coefficient is under 100 μV/K in size, so the carriers' own conduction of heat would leave a poor thermoelectric.", "The remaining notes are on the crystal's structure and ground state.", "An estimate puts this formula's other structure higher. It rests on a stored DFT result in VASP's r²SCAN+rVV10, shifted by a fit to the scale of our DFT code's r²SCAN. Only the shift depends on a structure that a learned potential relaxed."]}, "run_times": {"this_property": ["Our DFT code, r²SCAN+SOC single point with band energies, 6 runs (3 atoms, 512 k-points): from 6 s (bands at 57 k-points) to 13 s (bands at 200 k-points) on 4 vCPUs (AMD EPYC), summing to 55 s.", "Gaussian-process model of a hybrid's correction to the bands, 3 runs: 1 to 2 s each on 4 vCPUs (AMD EPYC), summing to 4 s.", "Our DFT code, HSE06+SOC single point with band energies, 2 runs (3 atoms, 243 k-points, light settings): 8 s (bands at 20 k-points) and 16 s (bands at 28 k-points) on 16 vCPUs (AMD EPYC).", "BoltzTraP2, band interpolation and Boltzmann transport (3 atoms, 2 bands, 490 irreducible k-points): 35 s on 4 vCPUs (AMD EPYC).", "BoltzTraP2, band interpolation and search for valleys (3 atoms, 2 bands, 490 irreducible k-points): 31 s on 4 vCPUs (AMD EPYC).", "Together these used 15 vCPU-minutes."]}}